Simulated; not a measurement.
{"formula": "PbSbF7", "space_group": "P-1", "property": "spin–orbit splittings at the band edges", "method": {"name": "r²SCAN with spin–orbit coupling", "program": "dft", "known_error": "In our tests on 11 semiconductors with no atom heavier than tellurium, r²SCAN's split-off energies were typically 5% under the measured ones (in Carrier and Wei, arXiv:cond-mat/0403409), while its gaps are usually too narrow, and its spin splittings have had only one test against measurement (Sakano et al., arXiv:1205.3005)."}, "notes": ["The bands, and so the gap, were made self-consistent with spin–orbit coupling, with no atom moved.", "The crystal has an inversion, which with time reversal keeps every level twofold, so no band's spins are split.", "Coordinates of k are in the reciprocal axes of the conventional cell.", "The remaining notes are on the crystal's structure and ground state.", "Without spin–orbit coupling, the gap in r²SCAN+rVV10 of a halide of Tl or Pb is typically about 10% too narrow."], "structure": {"cell": {"a": 4.682, "b": 7.351, "c": 7.562, "alpha": 106.57, "beta": 102.34, "gamma": 90.37}, "sites": [["Pb", "2i", 0.1668, 0.3529, 0.295], ["Sb", "2i", 0.352, 0.1832, 0.7824], ["F", "2i", 0.049, 0.0551, 0.8398], ["F", "2i", 0.1124, 0.1857, 0.5456], ["F", "2i", 0.2093, 0.4188, 0.8987], ["F", "2i", 0.2809, 0.5641, 0.5916], ["F", "2i", 0.3458, 0.6858, 0.2743], ["F", "2i", 0.4126, 0.8016, 0.976], ["F", "2i", 0.4838, 0.9458, 0.6688]], "relaxed_in": "r²SCAN+rVV10", "starting_structure": "a calculated one from the Materials Project"}, "values": {"r²SCAN_gap_without_the_coupling_eV": 4.61, "r²SCAN_gap_with_the_coupling_eV": 4.55, "valence_top_at": "Γ", "conduction_bottom_at": "zone-boundary point k = (0, 0.5, −0.5)", "valence_spin_splitting_meV": 0, "valence_spin_splitting_coefficient_α_eV_Å": 0, "conduction_spin_splitting_meV": 0, "conduction_spin_splitting_coefficient_α_eV_Å": 0}, "ground_state": {"method": "r²SCAN+rVV10", "program": "dft", "energy_above_hull_meV_per_atom": 0, "magnetic_order": "none"}, "notes_on_the_results": {"notes": ["Without the coupling, neither edge is a threefold level that lies clear of the other bands, so no split-off energy is given."]}, "run_times": {"this_property": ["r²SCAN single point, 2 runs (18 atoms): 12 s (45 k-points) and 45 s (160 k-points) on 4 vCPUs (Intel Xeon).", "r²SCAN single point with band energies, 3 runs (18 atoms, 45 k-points): from 14 s (bands at 15 k-points) to 33 s (bands at 153 k-points) on 4 vCPUs (Intel Xeon), summing to 72 s.", "r²SCAN+SOC single point with band energies (18 atoms, 45 k-points, with a search for the band edges over many further k-points): 17 s on 16 vCPUs (AMD EPYC).", "Together these used 13 vCPU-minutes."]}}